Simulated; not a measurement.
{"property": "capture of carriers at a defect's level", "host": "Hf₀.₅Zr₀.₅O₂ in hafnia's polar orthorhombic form, with Hf and Zr in alternate (001) planes", "formula": "HfZrO4", "space_group": "Pc", "defect": "W on a site of Hf next to an interstitial O", "symbol": "W_Hf–O_i", "level": "(-2/-3)", "series": ["Capture at the levels of W_Hf–O_i in Hf₀.₅Zr₀.₅O₂ in hafnia's polar orthorhombic form, with Hf and Zr in alternate (001) planes", "Capture at the (-2/-3) level of W_Hf in Hf₀.₅Zr₀.₅O₂ in hafnia's polar orthorhombic form, with Hf and Zr in alternate (001) planes, alone and with a neighbouring defect", "Capture at the (-2/-3) level of O_i in Hf₀.₅Zr₀.₅O₂ in hafnia's polar orthorhombic form, with Hf and Zr in alternate (001) planes, alone and with a neighbouring defect"], "method": "Every value is calculated by DFT, and not measured, in our plane-wave PAW DFT code. Each is under its method's name: the screened hybrid HSE06; DD-r²SCAN, which is r²SCAN with a share of 1/ε∞ = 0.205 of unscreened exact exchange; the middle-range hybrid HISS; or plain r²SCAN, whose gap is too narrow. The cell has 144 sites, on r²SCAN's lattice, with one mean-value k-point and smooth cutoffs centred on 510 eV (HSE06 and HISS) and 540 eV (DD-r²SCAN and r²SCAN). Each charge's start came from a search of many sites, shapes and spins in r²SCAN and HSE06, on an earlier build. HSE06 relaxed those starts. To find two states that a downhill path joins, one charge's structure is then given the other charge and relaxed. Each method relaxed both states at those spins, and followed each along the line through the minima, with closed shells kept unpolarised. Lower electronic states were searched for at both minima's structures, and not at the other points. The points take a looser SCF tolerance than the default, which moved a test's energy by under 0.2 meV. Where the carrier leaves its orbital on the defect, the difference of the two curves is extended as a straight line. Levels have Kumagai and Oba's correction (Phys. Rev. B 89, 195205), and count from that method's own band edges. The ions beyond the cell are added, as a second vibration that a point charge displaces, to the relaxation energies, Huang–Rhys factors, light, barriers and cross-sections. Cross-sections follow Alkauskas, Yan and Van de Walle (Phys. Rev. B 90, 075202), on each method's anharmonic curves. All take HSE06's electron–phonon coupling with the bands within 26 meV of the edge, uncorrected for the cell's charge, and a point charge's Sommerfeld factor at HSE06's harmonic mean mass. That analysis is by our own code. There is no spin–orbit coupling, dispersion term, vibrational entropy or narrowing of the gap by vibrations.", "lab_check": {"result": "This kind missed most of the marks that were set before it was compared with measurements. Only its levels passed. The figures are HSE06's, mostly for Si, Ge and GaN, and no gate oxide or silicon nitride was checked.", "levels": "Passed in HSE06 and DD-r²SCAN, and missed in the other two. 55 of 57 were found, and missed by 0.13 eV on average (10% of the gap), and by up to 0.67. DD-r²SCAN's missed by 0.13, HISS's by 0.18 and r²SCAN's by 0.28. Differences within a host missed by 0.14 eV, which is 90% of their mean size, though those over 0.2 eV had the right sign in 93% of pairs. The only three in oxides (Ga₂O₃ and ZnO) were all about 0.4 eV too shallow (34 to 71% of their depth). HSE06's gaps of GaN and AlN are 8% too narrow, and the other hybrids' 5 to 16% too wide. Oxides' gaps may be further off.", "relaxation_energies": "Missed. 20 were too large by 0.17 eV on average (53% of the measured mean), as an offset and not a factor, and the other hybrids' were larger still. In GaN about 0.07 eV of that comes from how the measured ones are defined. Changes within a host were good to 28%, and those over 0.1 eV had the right sign in 96% of pairs. Ten phonon energies were 37% too low, largely as they leave out the ions beyond the cell.", "light": "Missed. All 16 energies were too low, by 0.45 eV on average (17%; DD-r²SCAN's missed by 12% and HISS's by 11%) and by up to 1.3 in ZnO, though changes over 0.2 eV within a host all had the right sign. Ten widths in GaN were within 11% on average, but their order was unreliable.", "cross_sections": "Missed badly. 30 of 44 got a value. The 16 that release under three times their relaxation energy were off by a median factor of 10, and by up to 10⁵. The other 14 were off by a median factor of about 6,000, and by up to 10¹⁰ or more, nearly all too low, as were all 7 at attractive centres.", "barriers": "Missed. The cross-sections' own had a value for only 11, which missed by 0.02 eV on average, or as much as their size. Of the 16 classical barriers on the curves, 8 were under 0.1 eV, and the rest were 0.12 to 2.3 eV. So a high barrier or a small cross-section here doesn't show that the real capture is slow."}, "known_error": "A random sample, of 69 levels of 25 defects, was repeated in HSE06 in a cell about twice as large, at one k-point. In gaps over 2 eV the levels moved by 0.3% of the gap on average, the relaxation energies by 1.5% of their mean and the barriers by 5% of theirs. In narrower gaps those were 1.3%, 7% and 27%, the last mostly in a few cases. Cross-sections typically moved under twofold, but at worst by over 10⁵ (in Ge). By the later, fuller set of those repeats, about one in nine distances between the minima, and one in seven Huang–Rhys factors, moved by 10% or more. Searching 26 crossings in all coordinates changed their barriers by about 20% of their mean, and lowered 5 by over 0.1 eV. In a small cell, VASP's HSE06 repeated 172 sums of the two relaxation energies to 0.3% of their mean in the wider gaps, and to 0.5% in the narrower. In one more it ended in another electronic state, and was 55% higher. A barrier that rests on an extended curve is rough. Searching 61 defects again, with three times the random moves, found a lower state at 7 of their 183 stable charges (4%).", "definitions": "Q is the mass-weighted distance along the straight line from the higher charge's minimum (x = 0) to the lower's (x = 1). A charge's relaxation energy is its energy at the other's structure above its own minimum. Its phonon energy is from the cell's curvature along Q about that minimum, and its Huang–Rhys factor counts the phonons in its relaxation. A barrier on the curves is the least classical energy at which the two states meet, with the carrier at its band's edge. Tunnelling or a crossing off the line can make a real activation energy far lower, and a repulsive centre's field adds to it. Marcus's is (released − λ)²/4λ, for the mean relaxation energy λ, where the two are within twofold. A capture is inverted if it releases more than the final charge's relaxation energy. Light's energies are vertical ones, between the level and that band's edge. They're given where they lie in the gap and both charges keep the carrier on the defect, and don't show that it glows. A width is at half height, for a Gaussian. It takes one vibration along the line for all those in the cell, and so is narrower than they would give wherever soft and stiff ones both take part. A cross-section is for direct capture by many phonons alone, into one final structure, and is the coefficient over √(3kT/m), with the density-of-states mass. It leaves out capture through excited or hydrogen-like states, other vibrations, Auger capture and light, so a real one can be far larger. The carrier is taken to be in its band, though many oxides trap holes by themselves. A host's atom between the sites, with an empty site beside it, has sometimes just swung aside by about 1 Å, with its bonds whole. A small v is a vacancy.", "notes_with_values_in_HSE06_unless_they_name_another_method": ["In this host HSE06 traps a hole with no defect, about 0.35 eV from its band's edge. So a defect binds one only by as much as its level is deeper than that.", "Some of these results are doubtful; see the notes after them."], "band_gap_eV": {"HSE06": 5.62, "DD-r²SCAN": 6.33, "HISS": 6.49, "r²SCAN": 4.47}, "level_above_valence_band_eV": {"HSE06": 5.02, "DD-r²SCAN": 5.48, "HISS": 5.87, "r²SCAN": 4.14}, "distance_between_the_minima_u½Å": {"HSE06": 4.21, "DD-r²SCAN": 4.09, "HISS": 3.83, "r²SCAN": 4.29}, "longest_move_of_an_atom_Å": {"HSE06": 0.41, "DD-r²SCAN": 0.4, "HISS": 0.38, "r²SCAN": 0.42}, "part_of_each_relaxation_energy_from_ions_beyond_the_cell_eV": 0.29, "states": [{"charge": -2, "net_spin_μB": 2, "structure_in_HSE06": "One O lies between the sites, with 1 W at 2.03 Å, 1 Hf at 2.10 Å, 1 Zr at 2.13 Å and 6 O at 2.33 to 2.65 Å. One W lies 0.31 Å from a 7-fold site of Hf, with 7 O at 2.03 to 2.20 Å. One O lies between the sites, with 1 W at 2.03 Å, 2 Zr at 2.09 to 2.25 Å and 5 O at 2.33 to 2.70 Å. A 3-fold site of O is empty, 1.28 Å from the O, 1.96 Å from the W and 1.13 Å from the O.", "relaxation_energy_eV": {"HSE06": 1.34, "DD-r²SCAN": 1.36, "HISS": 1.39, "r²SCAN": 1.24}, "phonon_energy_meV": {"HSE06": 24, "DD-r²SCAN": 25, "HISS": 27, "r²SCAN": 23}, "Huang_Rhys_factor": {"HSE06": 47.0, "DD-r²SCAN": 47.0, "HISS": 45.0, "r²SCAN": 45.0}}, {"charge": -3, "net_spin_μB": 1, "structure_in_HSE06": "One O lies between the sites, with 1 W at 2.02 Å, 1 Hf at 2.13 Å, 1 Zr at 2.14 Å and 7 O at 2.35 to 2.74 Å. One W lies 0.40 Å from a 7-fold site of Hf, with 7 O at 2.02 to 2.23 Å. One O lies between the sites, with 2 Zr at 2.01 to 2.22 Å, 1 W at 2.10 Å and 4 O at 2.35 to 2.52 Å. A 3-fold site of O is empty, 1.29 Å from the O, 2.04 Å from the W and 1.17 Å from the O. Of the host's other atoms, these have drawn together: O–Zr from 3.23 to 2.45 Å.", "relaxation_is_a_rough_one_from_an_extended_curve_in": "HSE06, DD-r²SCAN and r²SCAN", "relaxation_energy_eV": {"HSE06": 1.09, "DD-r²SCAN": 1.14, "HISS": 1.11, "r²SCAN": 0.95}, "phonon_energy_meV": {"HSE06": 25, "DD-r²SCAN": 26, "HISS": 26, "r²SCAN": 24}, "Huang_Rhys_factor": {"HSE06": 36.0, "DD-r²SCAN": 37.0, "HISS": 35.0, "r²SCAN": 31.0}}], "electron_capture": {"reaction": "W_Hf–O_i(-2) + e⁻ → W_Hf–O_i(-3)", "centre": "repulsive", "energy_released_eV": {"HSE06": 0.6, "DD-r²SCAN": 0.85, "HISS": 0.63, "r²SCAN": 0.33}, "barrier_rests_on_an_extended_curve_in": "HSE06 and DD-r²SCAN", "barrier_on_the_curves_eV": {"HSE06": 0.07, "DD-r²SCAN": 0.02, "HISS": 0.08}, "Marcus's_barrier_eV": {"HSE06": 0.08, "DD-r²SCAN": 0.03, "HISS": 0.08, "r²SCAN": 0.13}, "absorbed_light_that_frees_the_carrier_eV": {"HSE06": 1.93, "DD-r²SCAN": 2.21, "HISS": 2.02, "r²SCAN": 1.56}, "direct_multiphonon_cross_section_at_300_K_cm²": {"HSE06": 8.1e-19, "DD-r²SCAN": 4.9e-18, "HISS": 6.4e-19, "r²SCAN": 6.3e-20}, "its_range_among_the_hybrids_in_decades": 0.9, "in_HSE06": {"coupling_eV_per_u½Å": 0.024, "coupling_taken_at": "W_Hf–O_i(-3)", "Sommerfeld_factor_at_300_K": 0.0004, "coefficient_at_300_K_cm³_per_s": 7e-12, "cross_section_cm²": {"150 K": 3e-20, "450 K": 3.8e-18}, "its_activation_energy_near_300_K_eV": 0.11}}, "hole_capture": {"reaction": "W_Hf–O_i(-3) + h⁺ → W_Hf–O_i(-2)", "centre": "attractive", "energy_released_eV": {"HSE06": 5.02, "DD-r²SCAN": 5.48, "HISS": 5.87, "r²SCAN": 4.14}, "barrier_on_the_curves_eV": {"HSE06": "over 2.5", "DD-r²SCAN": "over 2.5", "HISS": "over 2.5", "r²SCAN": "over 2.5"}, "Marcus's_barrier_eV": {"HSE06": "over 2.5", "DD-r²SCAN": "over 2.5", "HISS": "over 2.5", "r²SCAN": 2.12}, "emitted_light_eV": {"HSE06": 3.68, "DD-r²SCAN": 4.12, "HISS": 4.47, "r²SCAN": 2.9}, "its_width_at_0_K_eV": {"HSE06": 0.5, "DD-r²SCAN": 0.51, "HISS": 0.53, "r²SCAN": 0.48}, "doubts_on_the_cross_section": "In HSE06 the capture releases over three times its relaxation energy, where one vibration gives far too little, and other routes usually take over. The coupling along the line is very weak, as it is where symmetry forbids it, so other vibrations, or a band just past the edge, may carry the capture. An attractive centre often captures much faster through its hydrogen-like states.", "direct_multiphonon_cross_section_at_300_K_cm²": {"HSE06": "under 1e-24", "DD-r²SCAN": "under 1e-24", "HISS": "under 1e-24", "r²SCAN": "under 1e-24"}, "in_HSE06": {"coupling_eV_per_u½Å": 0.0012, "coupling_taken_at": "W_Hf–O_i(-3)", "Sommerfeld_factor_at_300_K": 27.0}}, "agreement_between_methods": {"the_level_lies": {"in the gap's upper half": "HSE06, DD-r²SCAN, HISS and r²SCAN"}, "the_lower_barrier_on_the_curves_is": {"the electron's": "HSE06, DD-r²SCAN, HISS and r²SCAN"}, "the_electron's_capture_is": {"not inverted": "HSE06, DD-r²SCAN, HISS and r²SCAN"}, "the_hole's_capture_is": {"inverted": "HSE06, DD-r²SCAN, HISS and r²SCAN"}, "range_of_λ_among_the_hybrids_as_percent_of_its_mean": 3}, "atoms_in_HSE06": {"orbital_that_takes_the_carrier": "By Löwdin's projections at x = 0.5 and one k-point, which can make like atoms differ, it has 55% on W1 (mostly d) and 16% on Zr4 (mostly d), and 4% on the half of the atoms that is furthest from the defect.", "bonds_and_near_distances_that_change_most_Å_from_-2_to_-3": ["O3–Zr1 3.014 → 2.448", "Zr1–O11 2.189 → 2.386", "O4–Hf3 3.086 → 2.903", "Zr1–O1 3.041 → 2.905", "O12–Zr1 2.393 → 2.509", "O10–Hf2 2.278 → 2.365"], "columns": "atom | place at x = 0, in Å from the defect's middle | move to x = 1, in Å | moments at x = 0 and 1, in μB | Bader charges likewise", "nearest_atoms": ["O1 | -0.01 0.89 0.85 | 0.04 -0.02 0.00 | 0.05 0.05 | -1.29 -1.30", "W1 | 0.68 -0.99 0.55 | 0.12 0.01 0.05 | 1.53 0.88 | 2.47 2.06", "O2 | -0.35 -0.36 -1.09 | 0.00 -0.06 0.01 | 0.03 0.00 | -1.29 -1.28", "O3 | 2.28 -0.09 -0.43 | -0.18 0.18 -0.33 | 0.06 0.01 | -1.35 -1.36", "Zr1 | 0.25 1.33 -2.15 | 0.08 -0.11 0.13 | 0.01 0.00 | 2.74 2.72", "O4 | 1.06 -0.39 2.52 | -0.11 -0.07 0.13 | 0.04 0.01 | -1.31 -1.32", "Hf1 | -2.02 1.45 0.56 | 0.01 0.00 0.01 | 0.01 0.01 | 2.75 2.75", "Zr2 | 0.18 1.45 2.90 | 0.00 0.00 0.01 | 0.01 0.01 | 2.72 2.72", "O5 | -0.83 -2.14 1.58 | 0.01 0.00 0.00 | 0.05 0.02 | -1.37 -1.36", "O6 | 1.81 -2.52 1.63 | -0.06 -0.09 0.02 | 0.02 0.01 | -1.36 -1.36", "O7 | 1.52 -2.47 -0.83 | 0.04 0.02 0.00 | 0.02 0.03 | -1.37 -1.38", "Zr3 | -2.24 -1.15 -2.01 | 0.01 0.01 0.00 | 0.01 0.00 | 2.74 2.73", "O8 | -1.02 2.66 -0.85 | -0.01 -0.02 0.01 | 0.00 0.00 | -1.41 -1.41", "O9 | -1.50 0.47 -3.03 | 0.03 0.00 0.01 | 0.00 0.00 | -1.35 -1.36", "O10 | 1.61 2.48 -0.91 | -0.04 0.08 0.01 | 0.00 0.00 | -1.39 -1.38", "Zr4 | 2.91 -1.21 2.96 | -0.07 0.02 -0.07 | 0.02 -0.05 | 2.71 2.59", "Hf2 | 3.22 1.52 0.39 | -0.06 -0.11 0.04 | 0.02 -0.01 | 2.76 2.73", "O11 | -0.76 2.81 -3.40 | 0.00 0.01 0.00 | 0.00 0.00 | -1.39 -1.40", "O12 | 1.88 2.51 -3.44 | 0.04 0.02 0.00 | 0.00 0.00 | -1.38 -1.38", "Hf3 | 0.59 -1.23 5.46 | 0.02 0.00 -0.02 | 0.00 0.00 | 2.77 2.77"]}, "curves_in_HSE06": {"columns": "x | Q in u½Å | the cell's energy in eV above its own minimum, of W_Hf–O_i(-2) | of W_Hf–O_i(-3). Brackets mark a point that the curve leaves out, as one charge's electrons are changing their state there or before it, and a dash one that wasn't obtained.", "points": ["-1.27 | -5.35 | 2.620 | –", "-0.96 | -4.06 | 1.422 | –", "-0.66 | -2.79 | 0.626 | –", "-0.35 | -1.49 | 0.166 | (0.990)", "0.00 | 0.00 | 0.000 | (0.745)", "0.25 | 1.05 | 0.072 | 0.483", "0.50 | 2.11 | 0.274 | 0.247", "0.75 | 3.16 | 0.597 | 0.071", "1.00 | 4.21 | 1.052 | 0.000", "1.36 | 5.74 | 2.017 | 0.208", "1.60 | 6.74 | 2.918 | 0.639", "1.84 | 7.77 | 4.190 | 1.444", "2.08 | 8.75 | 5.814 | 2.654"]}, "host_crystal": {"primitive_cell_Å": ["0.0000 5.0511 0.0000", "-0.0077 0.0000 5.0781", "5.2654 0.0000 -0.0080"], "supercell_matrix": [[-2, 1, -1], [1, -2, -1], [-1, -2, 1]], "nearest_image_Å": 12.5, "means_over_directions_in_r²SCAN": {"optical_permittivity": 4.88, "static_permittivity": 23.6, "mean_longitudinal_optical_phonon_meV": 83}, "masses_of_one_band_and_valley_in_HSE06": {"electron": {"density_of_states": 1.8, "harmonic_mean": 1.8}, "hole": {"density_of_states": 2.5, "harmonic_mean": 1.7}}}, "notes_on_the_results": {"notes_with_values_in_HSE06_unless_they_name_another_method": ["W_Hf–O_i(-3) is never the lowest charge (a negative U), by at least 0.01 eV: -2 and -5 are equal at 5.03 eV from the valence band's edge.", "In the search for starts W_Hf–O_i(-3) had another spin within 0.1 eV, so its spin is undecided.", "In the search for starts this pair at -3 lay above its separated parts at every Fermi level, so there it isn't bound, and would last only while they can't move."]}, "run_times": ["HSE06 relaxation and search for lower electronic states in our DFT code, 3 runs (145 atoms): 28 to 50 s each on one H100.", "HSE06 in our DFT code: both charges' relaxations, the points of both curves, and the searches for lower electronic states (145 atoms): 313 s on one H100.", "HSE06 relaxation of the perfect supercell, and band edges in the primitive cell, in our DFT code (144 atoms): 24 s on one H200.", "HSE06 electron–phonon couplings with the band edges in our DFT code (145 atoms): 188 s on one H100.", "DD-r²SCAN in our DFT code: both charges' relaxations, the points of both curves, and the searches for lower electronic states (145 atoms): 354 s on one H100.", "DD-r²SCAN relaxation of the perfect supercell, and band edges in the primitive cell, in our DFT code (144 atoms): 24 s on one H200.", "HISS in our DFT code: both charges' relaxations, the points of both curves, and the searches for lower electronic states (145 atoms): 347 s on one H100.", "HISS relaxation of the perfect supercell, and band edges in the primitive cell, in our DFT code (144 atoms): 34 s on one H200.", "r²SCAN in our DFT code: both charges' relaxations, the points of both curves, and the searches for lower electronic states (145 atoms): 1,582 s on 32 vCPUs (AMD EPYC 9755).", "r²SCAN relaxation of the perfect supercell, and band edges in the primitive cell, in our DFT code (144 atoms): 17 s on 32 vCPUs (AMD EPYC)."]}